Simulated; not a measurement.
{"formula": "Ti2PdIn", "space_group": "P4/mmm", "property": "magnetic ground state among collinear orders", "method": {"name": "r²SCAN", "program": "dft", "known_error": "On metals with no moment on V to Ni or in an f shell in our tests, it told rightly whether a magnet has a net moment or is an antiferromagnet in 4 of 7, gave moments to 7 of 18 that have no magnetic order, and made weak magnets' moments several times too large. Its competing phases and elements may have used any of our builds. Put on one zero, their energies agreed within 0.13 meV per atom in nine of ten, but about one magnetic run in fifty ended in another state."}, "notes": ["The moments are spins alone, and a site's is that within a sphere whose radius is about 0.4 of its atom's shortest bond.", "r²SCAN can give a metal moments that are too large, or that the real one lacks, and can choose the wrong order."], "caution": "Some of these results are doubtful; see the notes after them.", "structure": {"cell": {"a": 4.038, "c": 4.229}, "sites": [["Ti", "2e", 0, 0.5, 0.5], ["Pd", "1a", 0, 0, 0], ["In", "1c", 0.5, 0.5, 0]], "relaxed_in": "r²SCAN", "starting_structure": "a calculated one from the Alexandria database"}, "values": {"magnetic_order": "antiferromagnetic", "kind_of_order_is_decided_in_this_method": false, "net_moment_μB_per_formula_unit": 0.0, "site_moments_μB": {"Ti": [0.81, -0.81]}, "list_of_orders": [{"order": "the ground state's order (spins opposed in none of the Ti–Ti pairs at 2.86 Å and all at 4.22 Å)", "energy_meV_per_magnetic_atom": -2.2}, {"order": "spins opposed in none of the Ti–Ti pairs at 2.86 Å and half at 4.22 Å", "energy_meV_per_magnetic_atom": -0.2}, {"order": "parallel spins", "energy_meV_per_magnetic_atom": 0}, {"order": "spins opposed in 1/4 of the Ti–Ti pairs at 2.86 Å and none at 4.22 Å", "energy_meV_per_magnetic_atom": 16.7}]}, "ground_state": {"method": "r²SCAN", "program": "dft", "energy_above_hull_meV_per_atom": 11}, "notes_on_the_results": {"notes": ["By their coarse meshes of k-points, the list's energies can be several meV off.", "The magnetic order is undecided, since the lowest states are too close to rank with confidence. One of them has a net moment of 2.0 μB per formula unit, and the values are for another. Spins are parallel out to 4.04 Å, and opposed in all of the Ti–Ti pairs at 4.23 Å and in all at 5.10 Å. The spins form alternating (001) layers, 4.2 Å apart.", "This is the lowest state found from 12 collinear starts. The list's distances and energies, per Ti, are from rougher runs with fewer k-points, on the structure relaxed from parallel spins. With the two compared states relaxed and with the full k-points, this state lies 2.9 meV per Ti below parallel spins. The list leaves out further states, from +19.5 up."]}}